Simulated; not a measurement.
{"formula": "ZrB12", "space_group": "Fm-3m", "property": "relaxed structure and ground state", "method": {"name": "B3LYP", "program": "dft", "in_general": "The crystal is relaxed with density functional theory in a plane-wave PAW code, using B3LYP, a hybrid functional that was fitted to molecules, with a fifth of exact exchange, with spin. DFT starts from a learned potential's guess (PET-MAD or PET-OMat) where that lies near the starting structure, and from the starting structure too where the guess goes far. A few collinear magnetic orders are tried wherever a moment survives, and the relaxation keeps the starting symmetry unless such an order lowers it. All this is at 0 K, for perfectly ordered crystals, without zero-point energy, spin–orbit coupling, a Hubbard U or long-range dispersion forces. Here r²SCAN relaxes each crystal first and searches its magnetic orders. B3LYP then relaxes it again on a coarser k-mesh, and its energy is corrected to the usual mesh by the change that r²SCAN shows between the two. In HSE06, where we tested it, that leaves an error of about 2 meV per atom in an insulator, and up to 20 in a metal. Where both functionals give a crystal no moments and a gap of over 0.15 eV, and r²SCAN shows that the coarser mesh displaces its structure, that is corrected in the same way."}, "notes": ["B3LYP began from r²SCAN's result, and ran on a coarser k-mesh. Its energy is corrected to the usual mesh by the change that r²SCAN shows between the two, which in a metal leaves it uncertain by 5 to 20 meV per atom."], "values": {"volume_Å3_per_atom": 7.81, "density_g_per_cm3": 3.62, "formation_energy_eV_per_atom": -0.198, "band_gap_eV": 0.0, "magnetic_order": "none"}, "structure": {"cell": {"a": 7.404}, "sites": [["Zr", "4a", 0, 0, 0], ["B", "48i", 0.5, 0.1698, 0.1698]], "relaxed_in": "B3LYP", "starting_structure": "a measured one from the Crystallography Open Database", "before_relaxation": {"space_group": "Fm-3m", "cell": {"a": 7.408}, "sites": [["Zr", "4a", 0, 0, 0], ["B", "48i", 0.5, 0.1698, 0.1698]]}}, "measured": ["Measured at 293 K: a = 7.408 Å (Zeitschrift für Kristallographie - New Crystal Structures 217, 301, 2002; COD 8100741). The relaxed volume is 0.2% smaller. In the measured cell, the relaxed fractional coordinates put every atom within 0.01 Å of its measured place."], "notes_on_the_results": {"notes": ["Relaxed ZrB₁₂: space group Fm-3m, 13 atoms in the primitive cell, 7.81 Å³ per atom, 3.62 g/cm³", "Neighbours: Zr has 24 B at 2.75 Å. B has 5 B (1 at 1.68 and 4 at 1.78 Å) and 2 Zr at 2.75 Å.", "Formation energy: −0.198 eV per atom, from hcp Zr (space group P6_3/mmc) and α-rhombohedral B (space group R-3m).", "Magnetism: no moments.", "r²SCAN had relaxed the crystal to 7.77 Å³ per atom.", "Band gap (B3LYP): none, so it is a metal."]}, "run_times": {"this_calculation": ["r²SCAN single point, 6 runs (13 atoms): from 3 s (5×5×5 k-mesh) to 10 s (1,024 k-points) on 4 vCPUs, summing to 34 s.", "r²SCAN relaxation (13 atoms, 7×7×7 k-mesh, 5 steps): 6 s on 4 vCPUs (AMD EPYC).", "B3LYP relaxation (13 atoms, 5×5×5 k-mesh, 4 steps): 34 s on 16 vCPUs (AMD EPYC).", "Together these used 12 vCPU-minutes."]}}